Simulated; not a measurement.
{"formula": "CaWO4", "space_group": "I4_1/a", "property": "barrier to an ion's migration", "of": {"ion": "Ca", "charge": 2, "mechanism": "vacancy", "path": "the easiest"}, "method": {"name": "r²SCAN in a supercell, on paths from nudged elastic bands in the learned potential PET-MAD", "program": "The DFT code, with UPET 0.3.1 and ASE 3.30 for the paths", "known_error": "For doubly charged ions in crystals without moments we have compared only four barriers with measurements, which plain r²SCAN missed by 0.1 to 0.3 eV, three of them too low."}, "notes": ["The barrier is the least energy, above the lowest form of one isolated vacancy, at which the hops that were found join into an endless path. The energy to make the vacancy, its binding to other defects, and zero-point motion are left out.", "The supercell has 72 atoms and repeats every 10.0 Å, with the crystal's lattice held. The vacancy is made by removing Ca²⁺, against a uniform background charge, so no polaron goes with it.", "The potential's own figures and the size corrections come from structures that the learned potential PET-MAD relaxed and DFT didn't. The potential was trained on r²SCAN, and has no notion of charge.", "Each energy has its own size correction, for the strain between the defect and its periodic copies, which the potential finds in a cell of 288 atoms. By a sum over point charges, the charge's interaction with its copies makes the barrier too high by about 1.2 eV divided by the static permittivity, which wasn't calculated.", "The limiting hop is that of DFT's path, and needn't be the one that sets the potential's own barrier.", "The search follows a limited number of forms and hops, and can miss a lower path.", "Fixed settings of the search for hops, unless a run says otherwise: BFGS relaxes the defect's forms to 0.015 eV/Å or for 150 steps, whichever comes first. Each hop is first relaxed halfway along, in up to 5 of the roomiest ways past the atoms in between. Only hops that may bear on a barrier, and a few more, get a band, by one of those ways. Another way gets one only if its middle lies below that band's top, so a lower way can be missed. A band starts with 5 to 9 images between its ends, and has springs of 1 eV/Å² and the improved tangent. FIRE moves it to 0.3 eV/Å or for 25 steps, and then, with its top image climbing and looser limits for the others, to 0.04 eV/Å or for 80 steps. A band that passes a resting place is split there. A top image that hasn't settled is then moved on its own, by BFGS. A hop is given up if its ends relax to other places, if over 0.12 eV/Å is left on its top image, or if an atom jumps over 2.2 Å between images. In a larger cell BFGS relaxes each form and saddle to 0.01 eV/Å or for 110 steps, with a saddle kept from moving along its unstable mode, or along its band if none is found. It counts as lost there if its fastest atom's distance to one of its 4 nearest neighbours changes by over 0.3 Å. Any band still running 120 minutes into the search is stopped, and so is any relaxation at 180 minutes.", "Fixed settings of the denser bands in PET-MAD: up to 12 hops that still have no saddle, and may decide the easiest path or the barrier that was asked for, get such bands from two starts, and keep the lower. Those have 7 to 35 images between their ends, whatever number the run has set, and springs of 5 eV/Å². FIRE moves them whole for up to 250 steps, and only then do their top images climb, by BFGS. They are given up 220 minutes into the search, and in this potential the search's other two limits on time are 180 minutes longer than usual.", "Fixed settings of DFT's correction of a hop: it takes up to 10 quasi-Newton steps, which start from the potential's force constants and move no atom over 0.2 Å. They end once the next is predicted to change the energy by under 0.02 eV, or 0.06 after the last that is allowed, and that change is added. A saddle whose first forces reach 0.15 eV/Å (rms) is also tested by a step off it, if any step is left.", "The values leave out spin–orbit coupling.", "The remaining notes are on the crystal's structure and ground state.", "In a wide-gap oxide of Ti, V, Nb, Ta, Mo or W, the gap in r²SCAN is typically 0 to 15% below the measured edge of absorption, by our tests."], "structure": {"origin_choice": 2, "cell": {"a": 5.243, "c": 11.341}, "sites": [["Ca", "4a", 0, 0.25, 0.125], ["W", "4b", 0, 0.25, 0.625], ["O", "16f", 0.1535, 0.0087, 0.711]], "relaxed_in": "r²SCAN", "starting_structure": "a calculated one from the Materials Project"}, "values": {"barrier_eV": 2.0, "path_crosses_the_crystal": "along a, or along a like direction in a separate row", "hops_calculated_in_DFT": [{"between": "two Ca sites", "length_Å": 3.86, "direction": "along ⟨021⟩", "saddle_above_the_lowest_form_eV": 2.0}, {"between": "two Ca sites", "length_Å": 3.86, "direction": "along ⟨201⟩", "saddle_above_the_lowest_form_eV": 2.04}], "neighbours_of_the_moving_ion": {"at_the_limiting_saddle": "4 O at 2.10 to 2.39 Å", "nearest_other_atom_there": "O at 3.01 Å", "nearest_O_there_had_they_not_moved": "1.51 to 2.55 Å", "nearest_O_when_it_is_on_its_lattice_site": "8 at 2.45 Å"}, "size_correction_in_the_barrier_eV": -0.13, "by_the_learned_potential_alone": {"barrier_eV": 1.79, "energies_along_the_limiting_hop_without_size_correction_eV": [0.0, 0.3, 0.92, 1.54, 1.94, 1.53, 0.89, 0.28, 0.01], "limiting_hop_bows_by_Å": 0.2}}, "ground_state": {"method": "r²SCAN", "program": "dft", "energy_above_hull_meV_per_atom": 0, "magnetic_order": "none"}, "notes_on_the_results": {"notes": ["On the potential's vacancy and saddle, r²SCAN found forces of 0.15 eV/Å (rms). Relaxing them in r²SCAN moved atoms by up to 0.07 Å. That took 1 step for the vacancy and 1 step for the saddle.", "Of 4 candidate hops, the potential has a finished band for each. With no correction for the cell's size, it has the limiting hop's top at 1.94 eV. The lowest hops that this calculation left to the potential are one of 5.24 Å along a, with its top at 2.64 eV; one of 5.24 Å along b, at 2.70 eV.", "Joining hops into one network in all three directions takes 2.04 eV, by a calculation that rests partly on structures which only the potential relaxed.", "In the supercell the potential has 1.66 eV for the saddle that limits its own easiest path, and on the same structures, with no atom moved, a second potential, PET-OMat, has 1.74 eV.", "The remaining notes are on the crystal's structure and ground state.", "The crystal's relaxation began in space group C2/c with 12 atoms in the primitive cell, and ended within 0.03 Å of the higher symmetry of space group I4_1/a.", "An estimate puts this formula's other structure higher. It rests on a stored DFT result in the DFT code's r²SCAN+rVV10, shifted by a fit to the scale of the DFT code's r²SCAN. Only the shift depends on a structure that a learned potential relaxed."]}, "run_times": {"this_property": ["The learned potential PET-MAD, relaxations and nudged elastic bands for a vacancy's hops, then single points of the smaller cell in PET-OMat (71 atoms, at least 4 paths, minima and saddles relaxed again with 287 atoms): 6.3 min on 16 vCPUs (AMD EPYC).", "The learned potential PET-MAD, finite-difference Hessian to precondition DFT's steps, 3 runs (71 atoms): 51 to 60 s each on 4 vCPUs (Intel Xeon), summing to 2.7 min.", "r²SCAN single point, 2 runs (71 atoms, 1 k-point, charged cell): 22 to 29 s each on 4 vCPUs (AMD EPYC).", "r²SCAN single point, 6 runs (71 atoms, 1 k-point, charged cell): 17 to 25 s each on 4 vCPUs (AMD EPYC), summing to 2.1 min.", "Together these used 2.1 vCPU-hours."]}}